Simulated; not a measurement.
{"series": "Loss of SiMe3 from M(SiMe3)Cl2 as a radical, in the gas", "what_changes": "the central atom, M", "about": "These values are gathered from the members' own records, and the series may have further members that aren't given here. A pair of members is compared in the methods that have both. The methods disagree on it if two put it in opposite orders, each by more than any stated margin, and it's otherwise too close to tell if one is within that margin. Signs are counted likewise. A percentage is null where the mean size is within the margin. Agreement between methods doesn't show that they're right.", "quantities": [{"quantity": "the reaction's enthalpy at 298 K, in kJ/mol", "methods_and_checks": [{"for": ["Sc(SiMe3)Cl2", "La(SiMe3)Cl2"], "about": "Single points, in Gaussian bases, on PBE0-D3(BJ) structures, with shared vibrational and spin–orbit terms. CCSD(T) is in a triple-zeta basis, with MP2's correction to quadruple zeta. A member may never have been made. The check that follows covers only the members that are marked as within it. On 30 measured transition metals' bond enthalpies (nearly all to F, Cl or methyl, and none of them to Zr or Hf), ωB97M-V is off by a mean of 18 kJ/mol (4.8%), and passes the marks that were set beforehand."}, {"for": ["B(SiMe3)Cl2", "Al(SiMe3)Cl2", "Ga(SiMe3)Cl2", "In(SiMe3)Cl2", "P(SiMe3)Cl2", "As(SiMe3)Cl2", "Sb(SiMe3)Cl2", "Bi(SiMe3)Cl2"], "about": "Single points, in Gaussian bases, on PBE0-D3(BJ) structures, with shared vibrational and spin–orbit terms. CCSD(T) is in a triple-zeta basis, with MP2's correction to quadruple zeta. A member may never have been made. The check that follows covers only the members that are marked as within it. On 36 measured main-group bond enthalpies (nearly all to H, halogens or alkyls, and none of them to Ga or In), ωB97M-V is off by a mean of 10 kJ/mol (3.1%), and passes the marks that were set beforehand."}], "members": [{"member": "Sc(SiMe3)Cl2", "ωB97M-V": 213.5, "PBE0-D3(BJ)": 208.2, "r²SCAN-D4": 199.8, "ωB97M(2)": 214.7, "CCSD(T)": 226.3}, {"member": "La(SiMe3)Cl2", "ωB97M-V": 240.5, "PBE0-D3(BJ)": 220.7, "r²SCAN-D4": 210.6, "ωB97M(2)": 228.0, "CCSD(T)": 230.2}, {"member": "B(SiMe3)Cl2", "ωB97M-V": 383.0, "PBE0-D3(BJ)": 357.9, "r²SCAN-D4": 340.5, "ωB97M(2)": 376.7, "CCSD(T)": 372.3}, {"member": "Al(SiMe3)Cl2", "ωB97M-V": 307.3, "PBE0-D3(BJ)": 289.0, "r²SCAN-D4": 274.9, "ωB97M(2)": 300.2, "CCSD(T)": 301.0}, {"member": "Ga(SiMe3)Cl2", "ωB97M-V": 308.0, "PBE0-D3(BJ)": 294.4, "r²SCAN-D4": 285.3, "ωB97M(2)": 309.0, "CCSD(T)": 310.0}, {"member": "In(SiMe3)Cl2", "ωB97M-V": 281.7, "PBE0-D3(BJ)": 264.9, "r²SCAN-D4": 253.8, "ωB97M(2)": 279.7, "CCSD(T)": 276.2}, {"member": "P(SiMe3)Cl2", "note": "It's within the check.", "ωB97M-V": 289.8, "PBE0-D3(BJ)": 272.5, "r²SCAN-D4": 259.1, "ωB97M(2)": 287.3, "CCSD(T)": 282.0}, {"member": "As(SiMe3)Cl2", "note": "It's within the check.", "ωB97M-V": 268.7, "PBE0-D3(BJ)": 258.6, "r²SCAN-D4": 246.1, "ωB97M(2)": 272.1, "CCSD(T)": 267.9}, {"member": "Sb(SiMe3)Cl2", "note": "It's within the check.", "ωB97M-V": 250.0, "PBE0-D3(BJ)": 242.6, "r²SCAN-D4": 228.4, "ωB97M(2)": 253.0, "CCSD(T)": 248.9}, {"member": "Bi(SiMe3)Cl2", "ωB97M-V": 229.5, "PBE0-D3(BJ)": 223.1, "r²SCAN-D4": 208.5, "ωB97M(2)": 231.6, "CCSD(T)": 228.4}], "agreement": {"margin": 4.0, "all methods": {"on_each_member's_sign": {"agree": 10, "disagree": 0}, "on_each_pair's_order": {"agree": 41, "disagree": 0, "too_close_to_tell": 4}}, "PBE0-D3(BJ) against ωB97M-V": {"on_each_member's_sign": {"agree": 10, "disagree": 0}, "on_each_pair's_order": {"agree": 43, "disagree": 0, "too_close_to_tell": 2}, "mean_difference": -14.0, "mean_absolute_difference_as_percent_of_the_mean_size": 5.1, "mean_absolute_difference_in_changes_between_members_as_percent_of_their_mean_size": 13.8}, "r²SCAN-D4 against ωB97M-V": {"on_each_member's_sign": {"agree": 10, "disagree": 0}, "on_each_pair's_order": {"agree": 43, "disagree": 0, "too_close_to_tell": 2}, "mean_difference": -26.5, "mean_absolute_difference_as_percent_of_the_mean_size": 9.6, "mean_absolute_difference_in_changes_between_members_as_percent_of_their_mean_size": 16.2}, "ωB97M(2) against ωB97M-V": {"on_each_member's_sign": {"agree": 10, "disagree": 0}, "on_each_pair's_order": {"agree": 43, "disagree": 0, "too_close_to_tell": 2}, "mean_difference": -1.97, "mean_absolute_difference_as_percent_of_the_mean_size": 1.5, "mean_absolute_difference_in_changes_between_members_as_percent_of_their_mean_size": 10.6}, "CCSD(T) against ωB97M-V": {"on_each_member's_sign": {"agree": 10, "disagree": 0}, "on_each_pair's_order": {"agree": 41, "disagree": 0, "too_close_to_tell": 4}, "mean_difference": -2.88, "mean_absolute_difference_as_percent_of_the_mean_size": 2.1, "mean_absolute_difference_in_changes_between_members_as_percent_of_their_mean_size": 13.9}}}, {"quantity": "the length of the bond that breaks, in Å", "methods_and_checks": ["Relaxed in PBE0-D3(BJ), in the DFT code. On 33 measured gas-phase bond lengths, PBE0-D3(BJ) is off by a mean of 0.009 Å (0.5%), and passes the marks that were set beforehand."], "members": [{"member": "Sc(SiMe3)Cl2", "PBE0-D3(BJ)": 2.715}, {"member": "La(SiMe3)Cl2", "PBE0-D3(BJ)": 2.868}, {"member": "B(SiMe3)Cl2", "PBE0-D3(BJ)": 2.026}, {"member": "Al(SiMe3)Cl2", "PBE0-D3(BJ)": 2.447}, {"member": "Ga(SiMe3)Cl2", "PBE0-D3(BJ)": 2.4}, {"member": "In(SiMe3)Cl2", "PBE0-D3(BJ)": 2.579}, {"member": "P(SiMe3)Cl2", "PBE0-D3(BJ)": 2.297}, {"member": "As(SiMe3)Cl2", "PBE0-D3(BJ)": 2.411}, {"member": "Sb(SiMe3)Cl2", "PBE0-D3(BJ)": 2.612}, {"member": "Bi(SiMe3)Cl2", "PBE0-D3(BJ)": 2.694}]}]}